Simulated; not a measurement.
{"formula": "LaBiS3", "space_group": "P2_1/c", "property": "electric field gradients and quadrupole couplings", "method": {"name": "r²SCAN+rVV10", "program": "dft", "known_error": "In our tests on 74 crystals, 83 quadrupole couplings of various elements lay typically 10% from the measured ones, and within 25% four times in five, though small ones can be far off."}, "notes": ["The gradients are for atoms at rest. Vzz is the tensor's principal value of largest size. A coupling is the size of eQVzz/h, for the isotope's tabulated quadrupole moment Q (Stone, IAEA, INDC(NDS)-0833, 2021, and for Bi arXiv:2503.19488). A site's number counts its element's sites in the structure's order. The gradients are calculated with harder PAW data than usual, which can change the gradients at elements other than Bi by about a tenth.", "Spin–orbit coupling is left out, which can move the gradients at and beside Bi. In our tests it moved some heavy elements' by next to nothing, and Bi's in Bi₂Se₃ by over half.", "The remaining notes are on the crystal's structure and ground state.", "Without spin–orbit coupling, the gap in r²SCAN+rVV10 of a compound of Pb, Bi or Po can be far wider than the real one, as it is in PbTe and Bi₂Te₃.", "With spin–orbit coupling a gap in r²SCAN+rVV10 is usually too narrow, so it needn't be nearer the real one than the gap without."], "caution": "Some of these results are doubtful; see the notes after them.", "structure": {"cell": {"a": 7.402, "b": 7.248, "c": 9.728, "beta": 95.81}, "sites": [["La", "4e", 0.0598, 0.238, 0.1546], ["Bi", "4e", 0.424, 0.7226, 0.5875], ["S", "4e", 0.1135, 0.6219, 0.1086], ["S", "4e", 0.2208, 0.0476, 0.9313], ["S", "4e", 0.3479, 0.5238, 0.8017]], "relaxed_in": "r²SCAN+rVV10", "starting_structure": "a calculated one from the Alexandria database"}, "values": {"sites": {"La": {"Vzz_1e21_V_per_m2": 11.1, "asymmetry": 0.87, "isotope": "139La", "quadrupole_coupling_size_MHz": 55.5, "highest_NQR_line_MHz": 10.9}, "Bi": {"Vzz_1e21_V_per_m2": -23.2, "asymmetry": 0.84, "Vzz_axis": "at 42° to its shortest bond (to S)", "isotope": "209Bi", "quadrupole_coupling_size_MHz": 236, "highest_NQR_line_MHz": 37.0}, "S1": {"Vzz_1e21_V_per_m2": 8.05, "asymmetry": 0.08, "isotope": "33S", "quadrupole_coupling_size_MHz": 13.5, "highest_NQR_line_MHz": 6.76}, "S2": {"Vzz_1e21_V_per_m2": -5.55, "asymmetry": 0.77, "isotope": "33S", "quadrupole_coupling_size_MHz": 9.3, "highest_NQR_line_MHz": 5.09}, "S3": {"Vzz_1e21_V_per_m2": 7.37, "asymmetry": 0.49, "isotope": "33S", "quadrupole_coupling_size_MHz": 12.4, "highest_NQR_line_MHz": 6.43}}}, "ground_state": {"method": "r²SCAN+rVV10", "program": "dft", "energy_above_hull_meV_per_atom": 86, "magnetic_order": "none"}, "notes_on_the_results": {"notes": ["By Löwdin's projections, Bi's p orbital along the axis of Vzz holds 0.76 electrons, and the two across it 0.71 each on average. These counts move charge from anions to cations, so they compare only between sites with like neighbours, and to about 0.03 electron. In our tests an imbalance of under 0.2 electron followed the gradient poorly.", "Where the asymmetry is near 1, Vzz's sign and axis say little.", "The remaining notes are on the crystal's structure and ground state.", "The crystal lies 86 meV per atom above another structure of this formula, one built by analogy with a form of LaTmS₃, in space group P2_1/m."]}, "run_times": {"this_property": ["r²SCAN+rVV10 single point with electric field gradients (20 atoms, 72 k-points, 800 eV cutoff): 36 s on 16 vCPUs (Intel Xeon).", "r²SCAN+rVV10 single point (20 atoms, 72 k-points): 13 s on 16 vCPUs (AMD EPYC).", "Together these used 13 vCPU-minutes."]}}